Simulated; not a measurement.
{"formula": "HfAu4Ga", "space_group": "Cmmm", "property": "Bader charges", "method": {"name": "r²SCAN, with Bader's analysis of the density", "program": "our DFT code", "known_error": "In our tests on over 100 crystals, our DFT code's and VASP's mean charges of an element differed by 0.01 e in the median, and by about 0.3 e at most, in perchlorates, where our DFT code's match a calculation with all the electrons."}, "notes": ["Sites are numbered by element in the order of the structure's list, and are given only where an element's atoms differ by 0.05 e or more.", "A Bader charge is not an oxidation state: in a salt it's usually smaller, and in an alloy it also counts how the atoms share the space.", "Our own script averages the atoms' charges, and gives any maximum of the density on a bond between two like atoms of a non-metal or metalloid to those atoms.", "Electrons between the atoms, as in an electride, count as an atom's unless the density has a maximum there.", "The values leave out spin–orbit coupling."], "structure": {"cell": {"a": 4.935, "b": 8.7, "c": 4.932}, "sites": [["Hf", "2a", 0, 0, 0], ["Au", "4i", 0, 0.3348, 0], ["Au", "4j", 0, 0.1634, 0.5], ["Ga", "2c", 0.5, 0, 0.5]], "relaxed_in": "r²SCAN", "starting_structure": "a calculated one from the Alexandria database"}, "values": {"mean_charges_e": {"Hf": 1.91, "Au": -0.65, "Ga": 0.69}, "charges_of_unlike_sites_e": {"Au1": -0.74, "Au2": -0.56}, "mean_basin_volumes_Å3": {"Hf": 12.6, "Au": 20.0, "Ga": 13.2}}, "ground_state": {"method": "r²SCAN", "program": "our DFT code", "energy_above_hull_meV_per_atom": 40, "magnetic_order": "none"}, "notes_on_the_results": {"notes": ["The remaining notes are on the crystal's structure and ground state.", "The crystal's relaxation began in space group C2/m with 6 atoms in the primitive cell, and ended within 0.03 Å of the higher symmetry of space group Cmmm."]}, "run_times": {"this_property": ["Our DFT code, r²SCAN single point with Bader charges (6 atoms, 800 k-points): 22 s on 4 vCPUs (AMD EPYC)."]}}